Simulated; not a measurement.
{"material": "amorphous Sn₅₇Al₃₅Zn₈ oxide", "nominal_atomic_percent": {"Al": 12.75, "O": 63.57, "Sn": 20.77, "Zn": 2.91}, "how_its_cells_were_made": "The learned potential PET-MAD-S 1.6 cooled 6 melts of about 99 atoms (starting temperature 3400 to 3600 K) at 75 to 78 K/ps, with its pressure corrected to DFT's, to 45% of their starting temperature, and then to 300 K in a few ps. VASP, in r²SCAN+rVV10 without spin, then relaxed each glass's atoms and volume at 0 K. Springs kept the hot anions from pairing. So fast a quench leaves more disorder than a real glass has, and the composition may really crystallise or unmix.", "cell": "Number 4 of 6. One cell's values scatter about the glass's.", "atoms_in_the_cell": {"Al": 12, "O": 63, "Sn": 21, "Zn": 3}, "structure": {"method": "A learned potential's quench, last relaxed in r²SCAN+rVV10 by our DFT code.", "cubic_cell_side_angstrom": 10.59, "positions_angstrom": {"Al": [[9.77, 2.53, 0.89], [9.72, 7.82, 3.39], [7.54, 9.11, 2.91], [1.29, 8.52, 9.49], [2.09, 3.61, 4.8], [5.31, 10.51, 2.55], [0.36, 6.72, 7.46], [0.37, 1.52, 5.47], [4.62, 4.9, 6.87], [1.49, 9.3, 4.22], [8.08, 1.41, 6.88], [2.75, 2.46, 7.36]], "O": [[0.37, 3.39, 5.61], [3.71, 3.59, 3.87], [1.49, 6.6, 9.1], [6.52, 1.1, 6.02], [7.65, 9.09, 7.0], [9.71, 5.12, 0.01], [3.02, 3.86, 6.34], [9.35, 6.49, 6.45], [1.29, 1.49, 7.15], [4.08, 6.22, 5.7], [3.24, 2.61, 1.28], [7.08, 5.51, 10.02], [7.03, 0.83, 8.45], [9.12, 1.54, 5.22], [0.52, 1.35, 1.57], [0.38, 2.79, 10.17], [6.07, 10.33, 0.82], [5.07, 7.36, 0.32], [4.28, 0.91, 3.65], [1.71, 6.85, 6.37], [2.57, 3.29, 8.91], [0.65, 10.32, 5.33], [9.43, 3.26, 2.5], [5.51, 9.03, 8.95], [2.57, 9.06, 8.06], [0.07, 4.96, 7.91], [4.03, 1.42, 6.63], [9.53, 6.39, 2.45], [8.6, 1.2, 1.51], [7.44, 7.7, 1.65], [9.5, 0.56, 7.65], [0.72, 7.73, 3.99], [1.5, 4.98, 3.8], [2.76, 8.36, 10.55], [8.35, 8.34, 4.37], [6.52, 6.26, 7.23], [8.14, 7.73, 9.42], [8.57, 4.6, 4.64], [5.24, 3.79, 8.3], [10.59, 8.13, 0.26], [3.76, 10.5, 1.52], [8.9, 10.25, 10.25], [0.99, 10.31, 9.85], [4.21, 0.8, 9.23], [7.03, 0.18, 3.28], [5.68, 3.97, 5.73], [3.6, 6.46, 2.7], [5.09, 9.05, 6.36], [8.5, 2.62, 10.07], [6.45, 6.61, 4.35], [2.0, 5.28, 0.77], [4.23, 6.46, 8.37], [5.77, 5.0, 2.35], [6.05, 2.57, 10.57], [5.66, 8.83, 3.04], [4.36, 4.74, 0.15], [1.66, 1.95, 4.18], [6.57, 2.73, 3.62], [2.97, 8.57, 4.83], [0.03, 8.42, 8.05], [8.15, 3.21, 7.38], [9.35, 9.3, 2.46], [1.5, 9.91, 2.61]], "Sn": [[8.9, 9.38, 8.47], [4.3, 9.69, 10.41], [3.64, 4.47, 2.06], [5.06, 2.15, 4.99], [0.84, 4.65, 9.76], [5.41, 0.05, 7.48], [8.97, 6.85, 0.53], [2.44, 6.64, 4.42], [8.29, 1.76, 3.4], [10.55, 10.05, 1.05], [9.45, 4.42, 6.41], [4.18, 2.81, 9.98], [6.22, 7.09, 9.08], [7.11, 3.75, 9.17], [2.41, 1.14, 2.45], [5.61, 7.02, 2.31], [6.65, 4.67, 4.13], [3.56, 7.87, 6.78], [7.5, 7.44, 5.92], [3.3, 6.44, 10.23], [7.35, 0.95, 10.51]], "Zn": [[1.27, 10.03, 7.1], [0.29, 1.34, 8.92], [10.19, 4.8, 3.24]]}}, "density": {"method": "The volume that VASP's r²SCAN+rVV10 gave after the learned potential's quench.", "known_error": "It was 4% from the measured density (root mean square) in 45 oxide glasses and dense films.", "g_per_cm3": 5.62}, "thermal_conductivity": {"method": "Calculated by the harmonic theory of Allen and Feldman, in r²SCAN+rVV10 without spin, by our plane-wave PAW DFT code. That relaxed the cell's atoms again at its volume, to 0.003 eV/Å, and found its force constants by perturbation theory, at 500 eV and Γ. They were interpolated to 4×4×4 wavevectors, with the long-ranged forces of the Born charges. A mode's diffusivity sums its couplings to the others by the heat flux, and we gave that sum's delta function a Gaussian's standard deviation of 1.3 meV, which is four spacings of the lower half of the modes. The modes have Bose–Einstein statistics, and the structure is frozen at every temperature. Anharmonicity, the long free paths of sound waves, any electrons' heat and a film's interfaces are left out.", "known_error": "It usually reads low, and it failed its check on films. For about 55 bulk oxide glasses at room temperature, it gave a median 0.8 of the measured value, and 0.65 to 1.1 for eight in ten. About a quarter of those were measured as diffusivities, which we multiplied by our own heat capacities. For 19 oxide and nitride films the median was 0.8 too, but that range was 0.5 to 1.6, and it predicted the changes between one laboratory's films no better than assuming none. In–Zn and In–Ga–Zn oxides read 0.45 to 0.75, and no oxide of Hf or Zr could be checked. Other temperatures are nearly unchecked, and the cold values can be much lower still, as Si₃N₄'s was at 100 K.", "at_300_k_w_per_m_k": 0.833, "along_x_y_and_z_at_300_k_w_per_m_k": [0.824, 0.854, 0.82], "by_temperature_w_per_m_k": {"100 K": 0.412, "150 K": 0.569, "200 K": 0.686, "250 K": 0.771, "300 K": 0.833, "400 K": 0.911, "500 K": 0.955, "600 K": 0.982}}, "dielectric_response": {"method": "Perturbation theory in r²SCAN+rVV10 by our DFT code, on a shifted 2×2×2 mesh, with the ions' part from the harmonic modes at Γ. One soft mode can dominate that part in a cell.", "known_error": "These weren't themselves checked against measurements. In 356 oxide cells both constants were a median 2% above those of a method in VASP, whose static constant erred by about 25% against measured oxides. That one was 1.6 to 1.8 times too high for five of nine films with much La or Zr, and only 0.4 to 0.6 of the four highest measured constants, those of Nb₂O₅, SrTa₂O₆, LaLuO₃ and a bismuth borate.", "electronic_dielectric_constant": 3.81, "static_dielectric_constant": 12.0, "mean_born_charges_e": {"Al": 2.96, "O": -2.01, "Sn": 4.01, "Zn": 2.19}}, "run_times": ["r²SCAN+rVV10 relaxation, perturbation theory with a field and Allen–Feldman sums in our DFT code (99 atoms): 525 s on 16 vCPUs (AMD EPYC)."]}